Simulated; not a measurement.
{"formula": "Pb2Cu7(AsO4)6", "space_group": "P-1", "property": "orbital make-up of the electronic states", "method": {"name": "r²SCAN+U (U = 3 eV on Cu), with Löwdin's projections of the states", "program": "our DFT code", "known_error": "In our tests on eleven compounds of Cr to Ni, VASP's U, which acts on other orbitals than our DFT code's, gave the d states 1 to 9 points more of the valence edge, in one made the lowest empty state another band's, and moved the d states' centre up by up to 0.4 eV and the anion's p down by up to 0.6 in the five where those were compared, while another choice of orbitals often changes a share by 10 to 60% of itself."}, "notes": ["Our DFT code projects the states on free atoms' orbitals, made orthogonal by Löwdin's method, and our own script averages over energy, so counts and shares are approximate.", "A shell's centre is the mean energy of the middle 80% of its filled states, over all its element's atoms, and its marks are the means around their 10% and 90% points. Its count includes its share of the bonds, so a formally empty shell has one too.", "What a shell has below the lowest energy that is counted, as in the 2s bands of N, O and F, is left out, so its count can be short.", "Energies are from the valence-band top, and states are counted down to −12 eV, or −17 for Pb 6s and As 4s. A shell may have gaps between its marks, so its centre is a mean and needn't be a level. Weight in a distant band can pull a mark far out, and the centre too.", "The U lowers the filled states of the shell that it acts on and raises the empty ones, so these figures depend on its size.", "The shares of the highest filled and the lowest empty state are means over any states that are degenerate with them. Those within 0.3 eV can differ, since a flatter band nearby can outweigh that state.", "The rest of the states lies in shells that aren't named, such as most elements' outer s, or in no orbital, as between the atoms. Most metals' empty p shells aren't projected on, so their neighbours' counts and shares take in part of that weight.", "These states are calculated without spin–orbit coupling, which would split Pb 6p.", "The remaining notes are on the crystal's structure and ground state.", "In our tests on ten oxides and oxychlorides of divalent Cu, the gap in r²SCAN with a U missed measured ones by 0.4 eV on average, and was from 1.0 too narrow to 0.4 too wide.", "r²SCAN+U can choose the wrong magnetic order, or give one to a crystal that really has none.", "Where Cu is beyond divalent, the gap and the moments can be false: r²SCAN with a U gave both to LaCuO₃, whose films are paramagnetic metals (Wang et al., arXiv:2504.07369, 2025)."], "caution": "The crystal's structure or ground state is in some doubt; see the notes after the results.", "values": {"filled_shells": {"Pb 6s": {"electrons_per_atom": 1.9, "centre_eV": -4.84, "lower_mark_eV": -7.3, "upper_mark_eV": -0.3}, "Pb 6p": {"electrons_per_atom": 0.8, "centre_eV": -3.43, "lower_mark_eV": -6.4, "upper_mark_eV": -1.4}, "Cu 3d": {"electrons_per_atom": 9.2, "centre_eV": -3.42, "lower_mark_eV": -5.6, "upper_mark_eV": -1.4}, "As 4s": {"electrons_per_atom": 0.5, "centre_eV": -9.0, "lower_mark_eV": -9.5, "upper_mark_eV": -6.3}, "As 4p": {"electrons_per_atom": 1.2, "centre_eV": -5.15, "lower_mark_eV": -6.7, "upper_mark_eV": -2.4}, "O 2p": {"electrons_per_atom": 5.0, "centre_eV": -2.99, "lower_mark_eV": -6.6, "upper_mark_eV": -0.7}}, "shares_within_0.3_eV_of_the_valence_band_top_percent": {"O 2p": 71, "Pb 6s": 14, "Cu 3d": 11, "Pb 6p": 1, "As 4p": 1, "the rest": 3}, "shares_within_0.3_eV_of_the_conduction_band_bottom_percent": {"Cu 3d": 69, "O 2p": 23, "As 4p": 1, "As 4s": 1, "Pb 6p": 1, "the rest": 5}, "shares_of_the_highest_filled_state_percent": {"O 2p": 69, "Pb 6s": 18, "Cu 3d": 9, "Pb 6p": 1, "the rest": 3}, "shares_of_the_lowest_empty_state_percent": {"Cu 3d": 70, "O 2p": 22, "As 4p": 1, "As 4s": 1, "the rest": 6}, "other_spins_edge_below_the_valence_band_top_eV": 0.04, "other_spins_edge_above_the_conduction_band_bottom_eV": 0.07, "top_and_bottom_have_opposite_spins": false}, "structure": {"cell": {"a": 5.163, "b": 8.375, "c": 11.283, "alpha": 90.31, "beta": 90.32, "gamma": 92.96}, "sites": [["Pb", "2i", 0.4979, 0.5379, 0.3304], ["Cu", "1a", 0, 0, 0], ["Cu", "1e", 0.5, 0.5, 0], ["Cu", "1f", 0.5, 0, 0.5], ["Cu", "2i", 0.0143, 0.7216, 0.8353], ["Cu", "2i", 0.036, 0.0825, 0.6779], ["As", "2i", 0.0251, 0.6603, 0.1155], ["As", "2i", 0.0318, 0.73, 0.5524], ["As", "2i", 0.4863, 0.0827, 0.2192], ["O", "2i", 0.1131, 0.3385, 0.3212], ["O", "2i", 0.1201, 0.7808, 0.9998], ["O", "2i", 0.1257, 0.7452, 0.2432], ["O", "2i", 0.1814, 0.9155, 0.5798], ["O", "2i", 0.191, 0.2454, 0.5544], ["O", "2i", 0.1958, 0.4918, 0.1025], ["O", "2i", 0.2371, 0.0978, 0.1218], ["O", "2i", 0.265, 0.6076, 0.5135], ["O", "2i", 0.2832, 0.0424, 0.818], ["O", "2i", 0.2933, 0.3933, 0.8782], ["O", "2i", 0.3322, 0.0214, 0.3474], ["O", "2i", 0.3747, 0.7284, 0.7748]], "relaxed_in": "r²SCAN+U (U = 3 eV on Cu)", "starting_structure": "a calculated one from the Materials Project"}, "ground_state": {"method": "r²SCAN+U", "program": "our DFT code", "energy_above_hull_meV_per_atom": 0, "magnetic_order": "ferrimagnetic"}, "notes_on_the_results": {"notes": ["The remaining notes are on the crystal's structure and ground state.", "The electrons with a U may settle in several states, and this is the lowest that a search found in this cell."]}, "run_times": {"this_property": ["Our DFT code, r²SCAN+U single point with density of states (39 atoms, 45 k-points, 385-point k-mesh for the density of states, spin-polarised): 6.3 min on 16 vCPUs (AMD EPYC)."]}}